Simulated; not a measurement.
{"film": "amorphous In–Ga–Zn oxide (In:Ga:Zn = 3:2:1)", "defect": "one added H", "method": "Plane-wave PAW DFT in VASP 6.6.1, with the potentials In_d, Ga_d_GW, Zn, O and H, at 450 eV, in a periodic amorphous cell of about 72 metal atoms, made self-consistent at the one k-point (¼, ¼, ¼). Each run begins with a rough one in PBEsol, which in a charged cell gives a BRMIX warning, as it starts from neutral atoms. Every run is a single point at a structure that r²SCAN relaxed in our DFT code, in a cell that a learned potential had quenched. A defect's structure is a minimum from a search about one site. It needn't be the lowest there, nor its charge the stable one. The cell has one defect for about 100 O, and a uniform background cancels any charge. Its O are matched to the perfect film's by the least movement, which also names any vacant site, and a distance from the defect is from the nearest of that site and its H. The O K edge is the absorption of X-rays by one O's 1s electron, in the dipole approximation, as the mean of three polarisations. The cell is made self-consistent, without spin, with a whole 1s electron or half of one taken from that O and from the cell, in the meta-GGA r²SCAN or LAK. With that density held, the empty levels are found at four special k-points. A line's energy is its level, plus the cost in total energy of the whole hole in the same functional, plus one constant for each method, which puts crystalline ZnO's highest peak at 537.6 eV, the median of seven published spectra, which span 1.1 eV. Lines are Gaussians, 1 eV wide at half height, and there are no vibrations or excitations of a second electron. Everything is for 528 to 548 eV. The edge is where the cross-section first reaches 0.25 Mb, the mean energy is weighted by it, and a peak is a maximum that stands out by 3% of the highest. An initial-state shift is the depth of r²SCAN's 1s level with no hole, less the mean in the perfect cell. For that, the levels of the half of the atoms that lie furthest from the defect are aligned with the perfect cell's. The O is the hydroxyl's, or at a vacancy the one within 4 Å whose level the vacancy changes most, up or down. It's compared with the O at the same site of the perfect film. A film's spectrum would be the mean over all its O. The initial-state shifts aren't corrected for the charged defect's periodic images or background. In, Ga and Zn count as bonded to O within 2.65, 2.35 and 2.5 Å, and to H within 2.45, 2.2 and 2.25, and H to O within 1.3.", "film's_making": "The film is modelled by 8 cubic, periodic and stoichiometric cells of 174 atoms, with no surface and no hydrogen of their own. A learned potential cooled each from a melt, at 10 K/ps from 1,900 to 700 K, at no pressure. r²SCAN relaxed the cells to zero pressure, though a cube keeps a shear stress of about 1 GPa, and aged them: it put a vacancy (neutral, and +2) or a proton at each O, or a hydride beside each metal atom, relaxed, undid that and relaxed again, and kept any form that was over 0.04 eV lower with no O–O or metal–metal bond. A wider search can still find lower ones. A sputtered or ALD film isn't made so, and its structure may differ.", "known_errors": "At three sites in r²SCAN with a whole hole, a 3×3×3 mesh in place of the four k-points changed the cross-section by 1% on average, and moved the edge and peaks by at most 0.1 eV, though a faint peak can come or go. No larger cell was tried, and no second code has repeated a spectrum.", "lab_check": "Six measured peaks of crystalline β-Ga₂O₃, In₂O₃ and Mg(OH)₂ were compared with our nearest ones. On the scale that we had fixed beforehand, from the highest peaks of ZnO and MgO, r²SCAN's with a whole hole were 1.0 eV off on average, or 30% of the peaks' spacing, which misses our bar of 15%. That matched different peaks of MgO, so after seeing the spectra we set the scale here on ZnO alone. On it the miss is 0.5 eV (15%) with a whole hole in either functional, which is no fresh test. Half a hole does as well on the oxides, but gives no separate first peak in the hydroxide. The heights weren't checked, and we found no measured spectrum of a film like these or of a defect.", "series": "O K edges: added H atoms in amorphous In–Ga–Zn oxide (In:Ga:Zn = 3:2:1)", "cell": {"name": "cell 7, site 80", "atoms_with_no_defect": "In36 Ga24 Zn12 O102", "side_Å": 13.07, "film's_density_g/cm³": 6.15}, "charge": "+1", "hydrogen_is": "a hydroxyl", "atoms_within_4_Å_of_the_defect_or_described_below,_by_their_numbers_in_this_cell,_xyz_in_Å": "H 174: 0.00 0.00 0.00; O 91: -0.78 0.02 -0.58; O 121: 1.19 0.55 1.41; O 163: -1.10 -0.88 1.89; Ga 38: -2.09 -1.27 0.13; In 15: -0.91 2.22 -0.87; Ga 39: 0.94 -1.35 2.13; Ga 46: 2.45 1.18 0.29; O 80: 1.33 2.35 -0.70; O 85: 2.62 0.03 -1.22; O 137: -1.16 2.62 1.15; In 23: -1.94 1.03 2.26; O 164: -0.31 1.46 -2.87; In 6: -1.63 -0.26 -2.88; O 151: 2.56 -1.82 1.22; Ga 50: 2.87 -1.74 -0.61; O 156: -2.34 -1.86 -1.72; O 108: 1.64 -2.65 -1.54; O 90: -3.48 -0.06 0.60; In 5: 1.96 1.47 -2.72; O 145: -2.89 1.26 -1.94; O 111: -2.09 -3.03 0.65; In 4: 1.17 1.76 3.12; O 141: 0.25 -3.02 2.59", "O": "atom 91", "is": "a hydroxyl's O", "neighbours_(and_how_many_O_each_metal_has)": "Ga at 1.97 Å (5 O), In at 2.22 Å (6 O), In at 2.47 Å (6 O); H at 0.975 Å", "from_the_defect_Å": 0.97, "in_the_perfect_film": "Ga at 1.85 Å (5 O), In at 2.11 Å (6 O), In at 2.20 Å (6 O)", "moved_from_there_Å": 0.21, "initial-state_shift_in_r²SCAN_eV": 0.73, "of_which_the_change_from_the_perfect_film_eV": 1.65, "absorption_in_the_perfect_film": {"cross-section_in_Mb_at_every_0.5_eV_from_528_eV": {"r²SCAN, whole hole": "0.00 0.00 0.00 0.01 0.02 0.07 0.16 0.28 0.43 0.56 0.64 0.77 0.83 0.75 0.67 0.68 0.70 0.68 0.68 0.71 0.77 0.79 0.70 0.59 0.54 0.52 0.52 0.52 0.51 0.51 0.49 0.46 0.41 0.37 0.32 0.29 0.30 0.31 0.34 0.36 0.35", "r²SCAN, half a hole": "0.00 0.00 0.01 0.02 0.06 0.12 0.20 0.32 0.43 0.51 0.59 0.71 0.83 0.79 0.76 0.79 0.77 0.75 0.77 0.85 0.94 0.93 0.83 0.74 0.70 0.68 0.67 0.65 0.64 0.63 0.60 0.56 0.53 0.46 0.40 0.37 0.36 0.37 0.39 0.39 0.40", "LAK, whole hole": "0.00 0.00 0.00 0.01 0.02 0.07 0.16 0.27 0.42 0.56 0.64 0.74 0.80 0.75 0.67 0.68 0.69 0.68 0.66 0.67 0.72 0.74 0.68 0.58 0.53 0.52 0.52 0.52 0.51 0.50 0.48 0.43 0.38 0.35 0.31 0.29 0.29 0.32 0.34 0.35 0.34"}, "peaks_in_eV_(and_Mb)": {"r²SCAN, whole hole": "533.9 (0.83), 538.3 (0.79)", "r²SCAN, half a hole": "534.1 (0.84), 535.5 (0.79), 538.2 (0.95)", "LAK, whole hole": "534.0 (0.80), 535.8 (0.69), 538.4 (0.74)"}, "edge_eV": {"r²SCAN, whole hole": 531.4, "r²SCAN, half a hole": 531.23, "LAK, whole hole": 531.41}, "mean_energy_eV": {"r²SCAN, whole hole": 538.58, "r²SCAN, half a hole": 538.83, "LAK, whole hole": 538.57}}, "absorption_with_the_defect": {"cross-section_in_Mb_at_every_0.5_eV_from_528_eV": {"r²SCAN, whole hole": "0.00 0.00 0.00 0.00 0.00 0.00 0.00 0.00 0.01 0.03 0.09 0.21 0.41 0.61 0.68 0.77 0.96 1.14 1.25 1.20 1.10 1.01 0.88 0.85 0.89 0.84 0.72 0.65 0.63 0.57 0.47 0.43 0.42 0.40 0.37 0.33 0.31 0.29 0.29 0.31 0.34", "r²SCAN, half a hole": "0.00 0.00 0.00 0.00 0.00 0.00 0.00 0.01 0.02 0.06 0.12 0.22 0.35 0.44 0.49 0.58 0.67 0.71 0.79 0.99 1.13 1.16 1.11 1.13 1.18 1.07 0.92 0.92 0.96 0.88 0.75 0.65 0.60 0.56 0.48 0.41 0.37 0.34 0.35 0.39 0.40", "LAK, whole hole": "0.00 0.00 0.00 0.00 0.00 0.00 0.00 0.00 0.01 0.03 0.08 0.19 0.39 0.62 0.71 0.77 0.93 1.15 1.27 1.18 1.03 0.97 0.87 0.81 0.84 0.84 0.71 0.63 0.62 0.57 0.48 0.42 0.41 0.40 0.37 0.33 0.30 0.28 0.28 0.29 0.33"}, "peaks_in_eV_(and_Mb)": {"r²SCAN, whole hole": "537.1 (1.25), 540.1 (0.89)", "r²SCAN, half a hole": "538.3 (1.16), 539.9 (1.18), 542.0 (0.96)", "LAK, whole hole": "537.0 (1.27), 540.2 (0.86)"}, "edge_eV": {"r²SCAN, whole hole": 533.61, "r²SCAN, half a hole": 533.63, "LAK, whole hole": 533.68}, "mean_energy_eV": {"r²SCAN, whole hole": 539.47, "r²SCAN, half a hole": 540.22, "LAK, whole hole": 539.47}}, "change_from_the_perfect_film_eV": {"edge": {"r²SCAN, whole hole": 2.21, "r²SCAN, half a hole": 2.4, "LAK, whole hole": 2.26}, "mean energy": {"r²SCAN, whole hole": 0.89, "r²SCAN, half a hole": 1.39, "LAK, whole hole": 0.9}}, "run_times": ["r²SCAN ground state, with core levels and field gradients, in VASP, 2 runs (174 to 175 atoms): 534 to 1,096 s each on 16 vCPUs (Intel Xeon).", "r²SCAN single point with a core hole, and its absorption at that density, in VASP, 2 runs (174 to 175 atoms): 1,516 to 2,403 s each on 16 vCPUs (AMD EPYC, Intel Xeon).", "r²SCAN single point with half a core hole, and its absorption at that density, in VASP, 2 runs (174 to 175 atoms): 2,544 to 2,890 s each on 16 vCPUs (AMD EPYC, Intel Xeon).", "LAK single point with a core hole, and its absorption at that density, in VASP, 2 runs (174 to 175 atoms): 2,620 to 4,061 s each on 16 vCPUs (AMD EPYC).", "LAK ground state, with core levels and field gradients, in VASP, 2 runs (174 to 175 atoms): 627 to 807 s each on 16 vCPUs (AMD EPYC, Intel Xeon)."]}